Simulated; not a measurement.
{"formula": "PuH2Br6", "space_group": "C2/c", "property": "effective masses", "method": {"name": "r²SCAN+rVV10 without spin–orbit coupling or phonons, as the bare bands' conductivity masses, averaged over each edge's carriers at 300 K", "program": "The DFT code and BoltzTraP2 26.3.1"}, "notes": ["A carrier's mass is the harmonic mean over directions.", "The distance to the next band is the least at one k-point, among the states within 0.1 eV of the edge.", "The moments are held in their order, which a real crystal may have lost at 300 K. Another order, even of nearly the same energy, can halve or double a heavy mass.", "Values are capped at 50 mₑ. A heavier mass is only rough, and the interpolation's noise can make it far too light.", "In reality an actinide's 5f bands are much changed by spin–orbit coupling and by correlation, which are left out, so the figures for any edge that is made of them are only a rough guide.", "The remaining notes are on the crystal's structure and ground state.", "A partly filled 5f shell has several states in r²SCAN, and a calculation can end in one that is up to 0.1 eV per atom above the lowest, with another gap and another ranking of the magnetic orders.", "r²SCAN puts the filled 5f levels of plutonium too high and the empty ones too low, so the real gap may be much wider than r²SCAN's, as it was by 1.5 to 2 eV in our tests of three dioxides.", "r²SCAN+rVV10 can choose the wrong magnetic order, or give one to a crystal that really has none."], "caution": "Some of these results are doubtful; see the notes after them.", "values": {"electron_mass_mₑ": 42, "electron_masses_by_direction_mₑ": {"along c": 14, "along b": "over 50", "normal to the bc plane": "over 50"}, "electron_density_of_states_mass_mₑ": 14, "effective_density_of_conduction_states_at_300_K_per_cm3": 1.3e+21, "distance_to_the_next_conduction_band_of_its_spin_eV": 0.0, "hole_mass_mₑ": 9.1, "hole_masses_by_direction_mₑ": {"along b": 7.1, "at 6° from a": 7.7, "at 6° from the normal to the ab plane": 17}, "hole_density_of_states_mass_mₑ": 11, "effective_density_of_valence_states_at_300_K_per_cm3": 8.7e+20, "distance_to_the_next_valence_band_of_its_spin_eV": 0.0}, "structure": {"cell": {"a": 13.103, "b": 11.801, "c": 6.747, "beta": 97.12}, "sites": [["Pu", "4e", 0, 0.1128, 0.25], ["H", "8f", 0.1214, 0.5238, -0.0411], ["Br", "8f", 0.1189, 0.0715, 0.6198], ["Br", "8f", 0.1275, 0.2605, 0.1186], ["Br", "8f", 0.1293, 0.4065, 0.6348]], "relaxed_in": "r²SCAN+rVV10", "starting_structure": "a calculated one from the Alexandria database"}, "ground_state": {"method": "r²SCAN+rVV10", "program": "dft", "energy_above_hull_meV_per_atom": 36, "magnetic_order": "antiferromagnetic", "kind_of_order_is_decided_in_this_method": false}, "notes_on_the_results": {"notes": ["Electrons: 14.5 mₑ along c, 780 along b and over 3400 normal to the bc plane, with a harmonic mean of 42.4. Their density-of-states mass, with all bands and valleys, is 13.6 mₑ. At the edge's own wavevector, the next band of its spin lies 0.06 eV higher. Among the states within 0.1 eV of the edge, that vertical distance falls to zero.", "The gap of these bands, 0.80 eV, is well under HSE06's, 1.62, so their edges may be other states than the real ones, or have other shapes.", "The magnetic cell is twice as large as the crystal's primitive cell. That folds the bands, so the next band can be the same one, brought from another wavevector.", "The remaining notes are on the crystal's structure and ground state.", "The ground state's moments on plutonium are the spins alone, without the orbital moments that spin–orbit coupling brings. The real moments on plutonium, and their order, may be quite different, or they may vanish.", "The magnetic order is undecided, since the lowest states are too close to rank with confidence."], "on_the_method": {"known_error": "We have no test on magnets or on bands as narrow as its electrons' and holes', whose masses depend strongly on the functional, and whose real carriers often hop as small polarons."}}, "run_times": {"this_property": ["r²SCAN+rVV10 single point with band energies, 8 runs (36 atoms, 48 k-points, spin-polarised): from 1.8 min (bands at 20 k-points) to 18 min (bands at 145 k-points) on 16 vCPUs, summing to 62 min.", "BoltzTraP2, band interpolation and Boltzmann transport (36 atoms, 46 bands, 333 irreducible k-points): 8 s on 4 vCPUs (AMD EPYC).", "Together these used 17 vCPU-hours."]}}